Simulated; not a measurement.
{"formula": "Hf2ZrCo2Pd2As4", "space_group": "Pm", "property": "band gap", "method": {"name": "HSE06, without phonons or spin–orbit coupling", "program": "dft", "known_error": "In our tests HSE06 closed several narrow gaps, of up to 0.3 eV, and an optical one of 0.75 eV. A zero can also be false where the real crystal has a lower symmetry."}, "notes": ["The run keeps the crystal's symmetry, so it could miss a gap that needs orbitals or charges to order.", "The remaining notes are on the crystal's structure and ground state.", "r²SCAN puts the magnetic metals Cr, Fe and Co too low in energy beside many of their compounds, so one that has been made can seem unstable, most of all where that element is among its competing phases.", "r²SCAN can give a metal moments that are too large, or that the real one lacks, and can choose the wrong order."], "caution": "The crystal's structure or ground state is in some doubt; see the notes after the results.", "values": {"band_gap_eV": 0.0}, "structure": {"cell": {"a": 6.495, "b": 3.898, "c": 7.332, "beta": 92.15}, "sites": [["Hf", "1a", 0, 0, 0], ["Hf", "1b", 0.4549, 0.5, 0.5256], ["Zr", "1a", 0.5106, 0, 0.1389], ["Co", "1a", 0.6081, 0, 0.7755], ["Co", "1b", 0.3486, 0.5, 0.8839], ["Pd", "1a", 0.1268, 0, 0.3935], ["Pd", "1b", 0.8242, 0.5, 0.2641], ["As", "1a", 0.2426, 0, 0.7198], ["As", "1a", 0.7379, 0, 0.4775], ["As", "1b", 0.2262, 0.5, 0.188], ["As", "1b", 0.7183, 0.5, 0.9156]], "relaxed_in": "r²SCAN", "starting_structure": "a calculated one from the Open Quantum Materials Database"}, "ground_state": {"method": "r²SCAN", "program": "dft", "energy_above_hull_meV_per_atom": 44, "band_gap_eV": 0.0, "band_gap_with_spin_orbit_eV": 0.0, "magnetic_order": "antiferromagnetic", "kind_of_order_is_decided_in_this_method": false}, "notes_on_the_results": {"notes": ["The bands touch, cross or nearly do, so any gap is under 0.05 eV.", "The band edges aren't followed once the gap has closed, so how far the bands overlap or have crossed is unknown.", "The remaining notes are on the crystal's structure and ground state.", "The magnetic order is undecided, since the lowest states are too close to rank with confidence."]}, "run_times": {"this_property": ["HSE06 single point with band energies (22 atoms, 70 k-points, bands at 11 k-points, spin-polarised): 4.3 min on 32 vCPUs (AMD EPYC).", "HSE06 single point (22 atoms, 70 k-points, spin-polarised): 4.3 min on 32 vCPUs (Intel Xeon).", "Together these used 4.6 vCPU-hours."]}}